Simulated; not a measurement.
{"formula": "YbMnSi", "space_group": "Pnma", "property": "plasma frequency and Fermi velocity", "method": {"name": "r²SCAN", "program": "The DFT code and BoltzTraP2 26.3.1", "known_error": "In our tests on 28 metals, its plasma frequencies missed the measured ones by 13% in the median and were mostly too high, most of all in the magnets Fe and FeSn, at 1.7 and 2.6 times the measured."}, "notes": ["BoltzTraP2 interpolated the bands from 168 irreducible k-points. The sums over the Fermi surface are at 300 K, without spin–orbit coupling. The plasma frequency is Drude's, unscreened. All electrons are taken to have one mean free path λ, which isn't calculated. Correlations that make electrons heavier are left out.", "These are the figures of the magnetic order that is given, and can change much with that order.", "The remaining notes are on the crystal's structure and ground state.", "r²SCAN binds trivalent Yb too weakly, by about 0.6 eV for each Yb atom beyond its usual error, and divalent YbCl₂ by 0.4, in our tests against measurement. It also puts Yb's filled 4f levels too high, which narrows the gap of a compound of divalent Yb or closes it.", "r²SCAN can give a metal moments that are too large, or that the real one lacks, and can choose the wrong order.", "r²SCAN's large moments on Mn made several metals' volumes over 5% too large in our tests."], "caution": "The crystal's structure or ground state is in some doubt; see the notes after the results.", "structure": {"cell": {"a": 7.057, "b": 4.204, "c": 7.734}, "sites": [["Yb", "4c", 0.0131, 0.25, 0.1858], ["Mn", "4c", 0.1425, 0.25, 0.5649], ["Si", "4c", 0.2817, 0.25, 0.8892]], "relaxed_in": "r²SCAN", "starting_structure": "a measured one from the Crystallography Open Database"}, "values": {"plasma_frequency_eV": 1.17, "rms_fermi_velocity_1e5_m_per_s": 1.27, "resistivity_times_mean_free_path_1e-16_ohm_m2": 50.7, "lowest_plasma_frequency_eV": 1.07, "highest_plasma_frequency_eV": 1.26, "resistivity_times_mean_free_path_along_best_axis_1e-16_ohm_m2": 39.2, "resistivity_times_mean_free_path_along_worst_axis_1e-16_ohm_m2": 62.4}, "ground_state": {"method": "r²SCAN", "program": "dft", "energy_above_hull_meV_per_atom": null, "magnetic_order": "antiferromagnetic"}, "notes_on_the_results": {"notes": ["The plasma frequency is 1.26 eV along b, 1.18 along c and 1.07 along a, with a root mean square of 1.17. On their own k-mesh, these sums have 0.63 states per eV and atom at the Fermi level.", "The resistivity times λ is 39.2 × 10⁻¹⁶ Ω m² along b, 56.6 along c and 62.4 along a, with a harmonic mean of 50.7.", "The remaining notes are on the crystal's structure and ground state.", "Its volume ends 7% larger than in the measured structure from which it began, which is beyond the usual error.", "Learned potentials relaxed some other structures of this formula and put them higher, and DFT didn't calculate them, so one may still be lower."]}, "run_times": {"this_property": ["r²SCAN single point with band energies, 3 runs (12 atoms, 400 k-points, spin-polarised): from 2.4 min (bands at 69 k-points) to 4.1 min (bands at 320 k-points) on 16 vCPUs (AMD EPYC), summing to 9.5 min.", "BoltzTraP2, band interpolation and Boltzmann transport, 2 runs (12 atoms, 64 bands): 11 s (69 irreducible k-points) and 12 s (168 irreducible k-points) on 4 vCPUs (AMD EPYC).", "Together these used 2.6 vCPU-hours."]}}